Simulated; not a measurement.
{"formula": "Ru", "space_group": "R-3m", "property": "optical response and colour of a metal", "method": {"name": "r²SCAN", "program": "dft", "known_error": "In our tests on 21 metals, its reflectance near 633 nm missed the measured one by 4 percentage points in the median, but by 19 to 28 in copper, TiN and AuAl₂, and in an earlier test by 38 in VN."}, "notes": ["The spectrum is that of independent particles, without local fields or spin–orbit coupling. The free electrons' damping isn't calculated, but taken as 0.1 eV. The transitions between bands are smeared by 0.1 eV, and their lifetimes, which would smooth peaks and dips, are left out.", "A reflectance is a flat surface's at normal incidence, and the colour is that of its mirror reflection in daylight. They and ε are means over polarisations. The film is free-standing and has that mean ε, and the sunlight is AM1.5G. The sphere is far smaller than the wavelength, and a value for a range is a mean over photon energy.", "The lowest plasmon is taken as the first energy at which ε₁ rises through zero with an ε₂ under 2, or under 5 if that zero is sharp. The strongest peak of energy loss can lie far higher. Over 8 eV ε₁ often grazes zero, so the plasmon can be many eV wide, and another zero could have counted. Its energy hasn't been tested against measurement."], "values": {"unscreened_plasma_energy_of_free_electrons_eV": 7.75, "least_unscreened_plasma_energy_over_polarisations_eV": 5.6, "polarisation_of_plasmon_and_onset": "across c", "lowest_plasmon_eV": 10.49, "interband_onset_eV": null, "reflectance_percent": {"450 nm": 75, "550 nm": 74, "633 nm": 72, "650 nm": 72}, "permittivity_at_633_nm": {"ε1": -7.1, "ε2": 60}, "interband_ε2": {"0.5 eV": 136, "0.75 eV": 70, "1 eV": 67, "1.25 eV": 54, "1.5 eV": 55, "2 eV": 60, "3 eV": 31, "5 eV": 7.1}, "plasmonic_quality_−ε1/ε2_at_633_nm": 0.12, "colour_CIELAB": {"L*": 89, "a*": -1, "b*": -1, "C*": 1}, "sunlight_absorbed_by_an_opaque_piece_percent": 25, "daylight_through_a_10_nm_film_percent": 5, "width_of_hyperbolic_range_eV": 0.0, "absorption_of_a_small_sphere_in_water_um2_per_um3": {"400 to 700 nm": 5.1, "700 to 1350 nm": 2.4}, "mean_interband_ε2_from_800_to_2500_nm": 69}, "structure": {"cell": {"a": 2.7, "c": 19.29}, "sites": [["Ru", "3a", 0, 0, 0], ["Ru", "6c", 0, 0, 0.2206]], "relaxed_in": "r²SCAN", "starting_structure": "a calculated one from the Open Quantum Materials Database"}, "ground_state": {"method": "r²SCAN", "program": "dft", "energy_above_hull_meV_per_atom": 42, "magnetic_order": "none"}, "notes_on_the_results": {"notes": ["The free electrons' plasma energy is 7.75 eV (8.6 across c and 5.6 along c). The plasmon is given for light polarised across c, where the crystal conducts best. That polarisation's ε₁ first rises through zero at 1.28 eV, but with an ε₂ of 39 that is too damped to count as a plasmon. The lowest zero that is sharp, or has little loss, is the plasmon at 10.49 eV.", "For light polarised across c, the ε₂ of the transitions between bands is already over 1 at 0.3 eV, the lowest energy that is looked at, so no onset is given. A clear window, in which it stays under 1 just above the plasmon, is looked for only where the plasmon lies under 5 eV.", "At 633 nm, by axis, ε is 3.8 + 64i across c and −29 + 54i along c. Depending on the polarisation, it reflects 70% across c and 77% along c, a contrast of 7 points.", "The absorption of a small sphere of it in water has no strong, clear peak between 0.5 and 5 eV, but rises to 32 μm² per μm³ by 5 eV. The sphere's plasmon needs ε₁ near −3.5 and a small ε₂.", "From 1.29 eV to 2.03 eV, ε₁ is negative for one polarisation and positive for another. But to count as hyperbolic it has to be larger in size than ε₂ in both, and no such range is 0.05 eV wide. Within that stretch it comes nearest at 1.52 eV, where ε is 14 + 50i across c and −38 + 72i along c.", "The remaining notes are on the crystal's structure and ground state.", "Another structure of this formula, a measured one (COD 9017842) in space group P6_3/mmc, lies 41 meV per atom below the crystal."]}, "run_times": {"this_property": ["r²SCAN single point with independent-particle optics (3 atoms, 1,728 k-points, 56 bands, k·p interpolation between the k-points): 41 s on 4 vCPUs (AMD EPYC)."]}}